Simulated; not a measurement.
{"formula": "TlHfH2Cl8", "space_group": "C2/m", "property": "relaxed structure and formation energy", "method": {"name": "r²SCAN+rVV10", "program": "our DFT code", "known_error": "On molecular and organic crystals with hydrogen in our tests, none with a Hubbard U, it put 14 formation energies 0.1 eV per atom below their measured enthalpies, and made volumes 5% too small, on average. Its competing phases and elements may have used any of our builds. Put on one zero, their energies agreed within 0.13 meV per atom in nine of ten, but about one magnetic run in fifty ended in another state."}, "notes": ["A learned potential took the relaxation's first steps, and DFT finished it. No distortion of lower symmetry was looked for, except any that an order of spins or orbitals brings, so the crystal may be unstable against one.", "The values with spin–orbit coupling rest on a further run, with no atom moved. All the others leave it out. In our tests on six compounds, our DFT code and VASP differed by 0.01 eV per atom on average in the coupling's effect on the formation energy.", "The hull is built from a list of measured and predicted phases of these elements, in the same method. Most of those were relaxed by a learned potential and then loosely by DFT, which in a few left the potential's cell as it was.", "In our tests the cohesive energies of 22 transition metals missed by 0.4 eV per atom on average, and a compound carries its elements' errors in proportion.", "Without spin–orbit coupling, which lowers free atoms of Tl, Pb, Bi and Po, the cohesive energy is too high.", "The states at the Fermi level are averaged over about 0.1 eV.", "A label such as Cl1 counts that element's sites, in the structure's order.", "Through its 6 Cl, Tl shares edges with 2 Hf. Through its 6 Cl, Hf shares edges with 2 Tl.", "The formation energy is relative to hcp Tl, hcp Hf, H₂ molecules and Cl₂ molecules.", "Our list of phases has no other structure of this formula, so none was compared."], "caution": "Some of these results are doubtful; see the notes after them.", "structure": {"cell": {"a": 10.38, "b": 7.389, "c": 7.75, "beta": 93.5}, "sites": [["Tl", "2a", 0, 0, 0], ["Hf", "2c", 0, 0, 0.5], ["H", "4i", 0.2673, 0, 0.7962], ["Cl", "4i", 0.234, 0, 0.5275], ["Cl", "4i", 0.2837, 0, 0.9676], ["Cl", "8j", 0.0023, 0.2379, 0.2771]], "relaxed_in": "r²SCAN+rVV10", "before_relaxation": {"source": "a calculated one from the Alexandria database", "space_group": "P-1", "cell": {"a": 6.782, "b": 7.101, "c": 7.91, "alpha": 88.23, "beta": 88.88, "gamma": 88.9}, "sites": [["Tl", "1a", 0, 0, 0], ["Hf", "1b", 0, 0, 0.5], ["H", "2i", 0.252, 0.3059, 0.2088], ["Cl", "2i", 0.1918, 0.828, 0.2819], ["Cl", "2i", 0.2184, 0.2683, 0.4599], ["Cl", "2i", 0.2201, 0.8633, 0.7201], ["Cl", "2i", 0.2697, 0.3246, 0.0396]]}}, "values": {"formation_energy_eV_per_atom": -1.326, "energy_above_hull_meV_per_atom": 64, "cohesive_energy_eV_per_atom": 3.34, "band_gap_eV": 0.0, "states_at_fermi_level_per_eV_per_atom": 0.13, "unenhanced_sommerfeld_coefficient_mJ_per_K2_per_mol_of_atoms": 0.31, "density_g_per_cm3": 3.74, "volume_Å3_per_atom": 24.72, "magnetic_order": "none", "formation_energy_with_spin_orbit_eV_per_atom": -1.313, "band_gap_with_spin_orbit_eV": 0.0, "states_at_fermi_level_with_spin_orbit_per_eV_per_atom": 0.13, "dimensions_of_bonding": 1, "is_polar": false, "nearest_neighbours_Å": {"H–Cl": 1.33, "Hf–Cl": 2.43, "Tl–Cl": 2.77}, "neighbours": {"Tl": "6 Cl (4 at 2.77 and 2 at 2.97 Å) [TlCl₆ octahedron, angles 79 to 101°]", "Hf": "6 Cl (2 at 2.43 and 4 at 2.47 Å) [HfCl₆ octahedron]", "H": "1 Cl at 1.33 Å, facing 1 Cl at 2.09 Å (Cl–H···Cl 178°)", "Cl1": "1 H at 2.09 Å (bonded to another atom) and 1 Hf at 2.43 Å", "Cl2": "1 H at 1.33 Å and 1 Tl at 2.97 Å", "Cl3": "1 Hf at 2.47 Å and 1 Tl at 2.77 Å (Hf–Cl–Tl 95°)"}, "shortest_distances_of_other_pairs_Å": {"Tl–Hf": 3.87}, "lowest_mixture_of_other_formulas": [{"formula": "HCl", "space_group": "Cmc2_1", "share_of_atoms": 0.333, "formation_energy_eV_per_atom": -0.632, "structure_is_from": "the Materials Project"}, {"formula": "HfCl4", "space_group": "P2/c", "share_of_atoms": 0.312, "formation_energy_eV_per_atom": -2.168, "structure_is_from": "the Materials Project"}, {"formula": "Tl2HfCl6", "space_group": "P2_1/c", "share_of_atoms": 0.188, "formation_energy_eV_per_atom": -1.836, "structure_is_from": "Alexandria"}, {"formula": "TlCl3", "space_group": "C2/m", "share_of_atoms": 0.167, "formation_energy_eV_per_atom": -0.939, "structure_is_from": "the Materials Project"}], "energy_above_that_mixture_meV_per_atom": 64}, "notes_on_the_results": {"notes": ["The crystal's relaxation moved far from the starting structure.", "The crystal's relaxation began in space group P-1 with 12 atoms in the primitive cell, and ended within 0.03 Å of the higher symmetry of space group C2/m.", "The strongest bonds, judged by their lengths, form chains, and the shortest contact between those is H–Cl at 3.16 Å. Between atoms other than H it is Cl–Cl at 3.58 Å.", "No lower state came from starting with parallel spins. The relaxation ended with a net 0.08 μB in its cell of 12 atoms, which counts as only a trace, so the final run had no spin.", "Its Fermi level lies about 0.5 eV above a gap of about 0.5 eV, with 1 electron between them for every 12 atoms, and about 0.5 eV below a gap of about 2.8 eV, with 1 hole between them for every 12 atoms.", "In our runs, under 1% of the halogen-rich crystals that began from a measured structure were metals without moments. So the real crystal may distort, split its valences or take moments, and have a gap, though HSE06 seldom opened one in such a metal's own structure."]}, "run_times": {"relaxation_and_ground_state": ["The learned potential PET-MAD, first guess at the structure, which DFT may not use (12 atoms): 23 s on 4 vCPUs (Intel Xeon).", "Our DFT code, r²SCAN+rVV10 single point, 4 runs (12 atoms): from 8 s (108 k-points, light settings) to 12 s (108 k-points, spin-polarised, light settings) on 16 vCPUs (Intel Xeon), summing to 44 s.", "Our DFT code, r²SCAN+rVV10 relaxation, 4 runs (12 atoms): from 49 s (320 k-points, 4 steps) to 3.2 min (120 k-points, spin-polarised, 13 steps) on 16 vCPUs (Intel Xeon), summing to 8.3 min.", "Our DFT code, r²SCAN+rVV10 single point with band energies (12 atoms, 144 k-points, bands at 427 k-points): 27 s on 16 vCPUs (Intel Xeon).", "Our DFT code, r²SCAN+rVV10 single point with density of states (12 atoms, 64 k-points, 512-point k-mesh for the density of states): 14 s on 16 vCPUs (Intel Xeon).", "Our DFT code, r²SCAN+rVV10+SOC single point with density of states (12 atoms, 64 k-points, 512-point k-mesh for the density of states): 1.7 min on 16 vCPUs (Intel Xeon).", "Together these used 3.1 vCPU-hours."]}}